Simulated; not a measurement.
{"formula": "K2SrP4O12", "space_group": "I-4", "property": "point defect", "of": {"defect": "K on Sr's site"}, "method": {"name": "HSE06 supercell at one k-point, with the atoms held where r²SCAN left them after a search in PBEsol, and corrected for its size", "program": "VASP 6.6.1, with our DFT code for the band gap and the permittivities, and pydefect 0.10.1 for the correction", "known_error": "This sort of defect wasn't checked systematically, but donors' levels deeper than 0.1 eV were 0.3 eV from measured ones on average, and anion vacancies' 0.5 eV; it binds localised holes less deeply than our study in r²SCAN, by up to 2 eV in the widest gaps."}, "notes": ["Charges from +3 to −1 were calculated, in a supercell of 76 atoms whose images lie 10.5 Å apart. There, at one k-point, VASP relaxed 13 defect structures with PBEsol, and then, with r²SCAN, the best at each charge that the defect held. A relaxation stops, often at its first step in the second functional, once it is predicted to gain under 4 meV more in the first or 8 meV in the second, and that gain is counted. One that runs out of steps may have up to 50 meV left. The size correction (after Kumagai and Oba) uses a static permittivity of 5.5 to 6.1 by axis.", "Only the nearest neighbours are listed, so longer bonds may be left out.", "The remaining notes are on the crystal's structure and ground state.", "The gap in r²SCAN is typically 20 to 30% too narrow, by our tests."], "caution": "Some of these results are doubtful; see the notes after them.", "values": {"host_band_gap_eV": 7.64, "stable_charges": [0, -1], "further_charges_may_be_stable": true, "transition_levels": [{"charges": "0/-1", "above_valence_band_eV": 0.8, "below_conduction_band_eV": 6.85}]}, "structure": {"cell": {"a": 7.441, "c": 10.164}, "sites": [["K", "4e", 0, 0, 0.1737], ["Sr", "2c", 0, 0.5, 0.25], ["P", "8g", 0.1586, 0.2193, 0.5338], ["O", "8g", 0.0535, 0.8045, 0.5651], ["O", "8g", 0.1134, 0.6926, 0.0415], ["O", "8g", 0.1887, 0.7521, 0.3369]], "relaxed_in": "r²SCAN", "starting_structure": "a measured one from the Crystallography Open Database"}, "ground_state": {"method": "r²SCAN", "program": "our DFT code", "energy_above_hull_meV_per_atom": 0, "magnetic_order": "none"}, "notes_on_the_results": {"notes": ["VASP then ran HSE06 on two of the defect's structures and on the perfect cell, with the atoms held. Those are the states that were stable in r²SCAN or might become so, and the hybrid hasn't tested any other charge. The valence-band top is the perfect cell's highest level, moved by r²SCAN's step from its k-point to the true top, and the gap of 7.6 eV is HSE06's by our DFT code.", "As the Fermi level rises through the gap, the defect's charge goes from 0 to −1. (0/−1) lies 0.80 eV above the valence-band top and 6.85 eV below the conduction-band bottom. No positive state was found to be stable in the gap (but no starting structure put a second hole into the first one's distortion).", "Counting from the valence-band top, the study from r²SCAN's energies, in the same gap, has (0/−1) at 2.03 eV.", "At a charge of −1, it has 8 O at 2.64 to 2.91 Å, where Sr had 8 O at 2.50 to 2.69 Å. At a charge of 0, with one unpaired electron and 90% of the atoms' spin on two O, it has 7 O at 2.58 to 2.91 Å, where Sr had 8 O at 2.50 to 2.69 Å.", "The study in r²SCAN traps a hole 2.03 eV from the valence-band top, at a charge of 0. Methods can differ by half an eV or more on such a carrier, even on one structure.", "HSE06 often makes so wide a gap too narrow, by a few tenths of an eV or, in the widest, by over 2 eV, so levels may lie further from one edge or both than is given, and one just inside the true gap may be missed."]}, "run_times": {"this_property": ["Our DFT code, r²SCAN single point (19 atoms, 45 k-points): 7 s on 4 vCPUs (Intel Xeon).", "Our DFT code, HSE06 single point with band energies (19 atoms, 16 k-points, bands at 1 k-point): 42 s on 16 vCPUs (Intel Xeon).", "Our DFT code, r²SCAN single point with band energies (19 atoms, 4×4×4 k-mesh, bands at 4 k-points): 13 s on 4 vCPUs (Intel Xeon).", "Our DFT code, r²SCAN DFPT Γ-point phonons, permittivity and Born charges with their ground state (19 atoms, 45 k-points): 7.2 min on 16 vCPUs (Intel Xeon).", "pydefect, finite-size charge corrections, 22 runs: 2 to 4 s each on 4 vCPUs (AMD EPYC), summing to 64 s.", "Its runs, timed or not, include those on the perfect crystal, and the semilocal search for the defect's structures."]}}